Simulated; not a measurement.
{"formula": "SrGa2Te4", "space_group": "I422", "property": "piezoelectric response", "method": {"name": "r²SCAN+rVV10, from the Berry phases and stresses of strained cells, the Born charges and the vibrations at Γ, at 0 K, with the response to a field in r²SCAN", "program": "dft", "known_error": "In our tests of r²SCAN on three crystals like wurtzite, d₃₃ was 2 to 20% from the measured one, and a soft crystal's coefficients, or those whose electrons' and atoms' parts largely cancel, can be much further off."}, "notes": ["The coefficients are the independent ones of one domain, in Voigt's notation, with x along a and y in the plane of a and b. e is for a held strain, and d for a free crystal. Both change sign in the inverted crystal.", "The values leave out spin–orbit coupling.", "The remaining notes are on the crystal's structure and ground state.", "Without spin–orbit coupling, a narrow gap in r²SCAN+rVV10 of a compound of Sb, Te, Hg or Tl can be too wide as well as too narrow.", "With spin–orbit coupling a gap in r²SCAN+rVV10 is usually too narrow, so it needn't be nearer the real one than the gap without."], "caution": "Some of these results are doubtful; see the notes after them.", "structure": {"cell": {"a": 8.256, "c": 6.685}, "sites": [["Sr", "2a", 0, 0, 0], ["Ga", "4c", 0, 0.5, 0], ["Te", "8j", 0.1747, 0.6747, 0.25]], "relaxed_in": "r²SCAN+rVV10", "starting_structure": "a calculated one from the Materials Project"}, "values": {"largest_longitudinal_e_C_per_m2": 0.0, "largest_longitudinal_d_pC_per_N": 0.0, "largest_shear_d_pC_per_N": 4.4, "size_of_hydrostatic_d_pC_per_N": 0.0, "largest_longitudinal_g_mV_m_per_N": 0.0, "largest_thickness_coupling_k2_percent": 0.0, "largest_shear_thickness_coupling_k2_percent": 0.1, "largest_clamped_film_e31f_C_per_m2": 0.09, "largest_harvesting_figure_GPa": 0.08, "e_C_per_m2": {"e14": -0.09}, "d_pC_per_N": {"d14": -4.4}, "elastic_constants_GPa": {"C11": 42.9, "C12": 21.6, "C13": 16.6, "C33": 75.4, "C44": 20.7, "C66": 19.5}}, "ground_state": {"method": "r²SCAN+rVV10", "program": "dft", "energy_above_hull_meV_per_atom": 11, "magnetic_order": "none"}, "notes_on_the_results": {"notes": ["Its symmetry allows a shear response alone, and no longitudinal one. Of e₁₄, −0.06 comes from the electrons with the atoms held, and −0.03 from the atoms' shifts.", "A plate's most nearly longitudinal thickness vibration has a coupling k² of under 0.1%, however the plate is cut. A shear thickness vibration's k² is up to 0.1%, with the normal along (x, y, z) = (0.56, 0.56, 0.61). Its motion is along (x, y, z) = (0.71, −0.71, 0.00), with an e of 0.04 C/m² in size and a stiffness at zero field of 14.4 GPa. The static permittivity along that normal is 13.2.", "In a film that its substrate holds in the plane, the transverse coefficient e₃₁,f, which is the charge on its faces for a stretch in the plane, is up to 0.09 C/m² in size, with the film's normal along (x, y, z) = (0.40, 0.91, 0.09). With that normal, e₃₁,f is +0.09 C/m² for a stretch along (x, y, z) = (0.63, −0.34, 0.70), against −0.09 for one across that. Of the +0.09, +0.06 comes from the electrons with the atoms held, and +0.03 from the atoms' shifts. The harvesting figure e₃₁,f²/ε is up to 0.08 GPa, with the normal along (x, y, z) = (0.40, 0.91, 0.08), where the film's relative permittivity is 11.3.", "The largest shear coefficient of any cut is 4.4 pC/N in size, with the field along any direction normal to c, and the shear in the plane normal to the field. The crystal isn't polar, so an equal pressure on all sides gives no polarisation.", "No total e here reaches 0.1 C/m², and two programs' values can differ by 0.02 C/m², so e and the figures that follow from it are rough.", "The remaining notes are on the crystal's structure and ground state.", "The crystal lies 11 meV per atom above another structure of this formula, a measured one (COD 1536651) in space group Cccm."]}, "run_times": {"this_property": ["r²SCAN+rVV10 finite-difference Γ-point phonons with their ground state (7 atoms, 96 k-points): 58 s on 16 vCPUs (Intel Xeon).", "r²SCAN DFPT permittivity and Born charges with their ground state (7 atoms, 96 k-points, 7×7×7 k-mesh for the density and further k-points of its own for the field's response): 67 s on 16 vCPUs (Intel Xeon).", "r²SCAN+rVV10 single point with Berry-phase polarisation, 3 runs (7 atoms, 7×7×7 k-mesh): 30 to 45 s each on 4 vCPUs (Intel Xeon), summing to 1.9 min.", "r²SCAN+rVV10 single point with Berry-phase polarisation, 2 runs (7 atoms, 7×7×7 k-mesh): 9 to 22 s each on 16 vCPUs.", "Together these used 49 vCPU-minutes."]}}